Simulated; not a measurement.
{"formula": "V7Cr", "space_group": "I4/mmm", "property": "magnetocrystalline anisotropy and orbital moments", "method": {"name": "r²SCAN with spin–orbit coupling, in the projected form, by second variation, summed by tetrahedra", "program": "dft", "known_error": "On 20 ferromagnetic metals in our tests, given their measured structures and orders, it had the measured easy direction for 16 and the anisotropy constant within a factor of two for 10, but another order can reverse its sign. r²SCAN has no unique form for spins that can tilt. On 60 random magnets with small cells, in the DFT code but with smearing, older PAW data and coarser k-meshes, the spin–orbit part in its multicollinear form, which we trust less, differed from the projected form's by a median of 21%, and had the other sign for 6. In the projected form, second variation came within 10% of self-consistent runs for 56 of the 58 of those that had both."}, "notes": ["The anisotropy is for 0 K, and includes the dipolar energy. We haven't tested the orbital moments against measurements."], "caution": "The crystal's structure or ground state is in some doubt; see the notes after the results.", "values": {"anisotropy_constant_MJ_per_m3": 0.0034, "anisotropy_energy_meV_per_magnetic_atom": 0.0011, "easy_axis": "c", "direction_is_clear_of_the_k_point_error": true, "orbital_moments_μB": {"spins along c": {"V2": -0.012}, "spins along a": {"V2": -0.013}}}, "structure": {"cell": {"a": 4.186, "c": 11.874}, "sites": [["V", "2a", 0, 0, 0], ["V", "4e", 0, 0, 0.2489], ["V", "8g", 0, 0.5, 0.1218], ["Cr", "2b", 0, 0, 0.5]], "relaxed_in": "r²SCAN", "starting_structure": "a calculated one from the Alexandria database"}, "ground_state": {"method": "r²SCAN", "program": "dft", "energy_above_hull_meV_per_atom": null, "magnetic_order": "antiferromagnetic", "kind_of_order_is_decided_in_this_method": false}, "notes_on_the_results": {"notes": ["In the calculated order, spins are opposed in all of the V2–V2 pairs at 2.96 Å and in none at 4.19 Å. An element's sites are numbered as they come in the structure. The real crystal's pattern can be another.", "Spin–orbit coupling is added to the collinear state by second variation. In r²SCAN the spin moments within atomic spheres are V2 ±0.73, V3 ±0.06 μB.", "The easy axis is c. Spins at right angles to it, along a, cost 0.0011 meV per magnetic atom more, so K = 0.0034 MJ/m³, to within about 0.0002 from the k-points and how they are summed.", "In meV per magnetic atom, the energy along a less that along c is made of −0.0014 from spin–orbit coupling in second variation with smearing, +0.0000 from removing the smearing and +0.0026 from the dipolar fields between the atoms (without a sample's shape). Half the change in each element's spin–orbit energy is V −0.0014, Cr −0.0001. That splits what two elements cause together equally between them, and would add up to the first part if second order were exact.", "Orbital moments are means over a site's atoms, projected on orthogonalised (Löwdin) atomic orbitals, in second variation, and positive where parallel to the atom's spin.", "The dipolar part is summed over the spin density of the run without spin–orbit coupling. It leaves out each atom's field on itself, taking an atom to be all the points that lie nearest to it.", "In its projected form, r²SCAN sees the spin density only along the direction that is being tested, so a tilt of the spins away from that direction has no exchange field.", "The moments in this calculation differ from the ground state's by up to 0.20 μB, so it may be in another electronic state, with another anisotropy.", "The finest k-mesh has 4,096 points. The directions' energies are summed on it by tetrahedra, which have no smearing but converge more slowly with the k-mesh. The density, the spin and orbital moments and the elements' shares have a Gaussian smearing of 0.1 eV. The PAW data and the cutoff, of 528 eV, are the defaults of the DFT code.", "The remaining notes are on the crystal's structure and ground state.", "The magnetic order is undecided, since the lowest states are too close to rank with confidence. DFT often gives a metal weak moments that the real one lacks, so this one's may not be real.", "The energy above the hull isn't given."]}, "run_times": {"this_property": ["r²SCAN single point (8 atoms, 512 k-points, spin-polarised): 43 s on 4 vCPUs (Intel Xeon).", "NumPy and SciPy, dipolar sum over the spin density: 4 s on 4 vCPUs (Intel Xeon).", "r²SCAN single point with force-theorem magnetic anisotropy, continued from the converged state, 2 runs (8 atoms, 512 k-points, spin-polarised): 68 s and 4.4 min (4,096-point k-mesh for the non-self-consistent bands) on 4 vCPUs (Intel Xeon).", "Together these used 25 vCPU-minutes."]}}